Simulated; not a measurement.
{"formula": "Sr2AlGeP", "space_group": "P2_1/m", "property": "point defect", "of": {"defect": "Al vacancy"}, "method": {"name": "r²SCAN+rVV10 supercell at one k-point, searched from several starting structures in PBEsol, corrected for its size, and set against HSE06's band edges", "program": "VASP 6.6.1, with our DFT code for the band edges and the permittivity, and pydefect 0.10.1 for the correction"}, "notes": ["Charges from +3 to −3 were calculated, in a supercell of 50 atoms whose images lie 10.9 Å apart. There, at one mean-value k-point, away from Γ, VASP relaxed 40 defect structures with PBEsol, and then, with r²SCAN+rVV10, the best at each charge that the defect held. A relaxation stops, often at its first step in the second functional, once it is predicted to gain under 4 meV more in the first or 8 meV in the second, and that gain is counted. One that runs out of steps may have up to 50 meV left. The size correction (after Kumagai and Oba) uses a static permittivity of 17 to 22 by axis.", "At a charge of −1 or above, the vacancy's holes can bond the anions around it in many ways. So further starting structures brought those anions together, or moved one towards the empty site. The most promising new structures, if any, were also relaxed in r²SCAN+rVV10, and count where it finds them clearly lower. A still lower one isn't ruled out.", "Only the nearest neighbours are listed, so longer bonds may be left out."], "caution": "Some of these results are doubtful; see the notes after them.", "structure": {"cell": {"a": 7.521, "b": 4.246, "c": 9.296, "beta": 107.16}, "sites": [["Sr", "2e", 0.176, 0.25, 0.4004], ["Sr", "2e", 0.2295, 0.25, 0.9625], ["Al", "2e", 0.5078, 0.25, 0.7311], ["Ge", "2e", 0.6812, 0.25, 0.3031], ["P", "2e", 0.8235, 0.25, 0.8238]], "relaxed_in": "r²SCAN+rVV10", "starting_structure": "a calculated one from the Alexandria database"}, "values": {"host_band_gap_eV": 0.68, "stable_charges": [1, 0], "transition_levels": [{"charges": "+1/0", "above_valence_band_eV": 0.67, "below_conduction_band_eV": 0.02, "kind": "shallow donor"}], "formation_energy_with_fermi_level_at_valence_band_top_eV": {"+2": 1.12, "+1": 0.92, "0": 1.58, "-1": 2.52}, "formation_energy_with_fermi_level_in_mid_gap_eV": 1.26, "growth_for_these_energies": {"favours_the_defect": "most", "chemical_potentials_from_elements_at_0_K_eV": {"Al": -0.23}, "in_equilibrium_with": ["the phases into which the crystal would decompose, in its place", "solid SrGe from the Materials Project", "solid SrAlGe (structure by analogy)"]}}, "ground_state": {"method": "r²SCAN+rVV10", "program": "our DFT code", "energy_above_hull_meV_per_atom": 47, "magnetic_order": "none"}, "notes_on_the_results": {"notes": ["Aligned by the mean electrostatic potential, HSE06's valence-band top lies 0.20 eV below r²SCAN+rVV10's, and its conduction-band bottom 0.09 eV above r²SCAN+rVV10's, whose gap is 0.40 eV with the supercell's settings. Unless it is said below, a deep level stays put while those edges move, so its depth changes by that edge's shift.", "The level (+1/0) is shallow: no deeper state of its electron was found by a search that began in PBEsol, and a hydrogen-like model with a calculated band mass of 0.44 free-electron masses binds it by roughly 0.016 eV. No negative state was found to be stable in the gap (though the crossing (+1/−1) lies only 0.12 eV inside the conduction band).", "At a charge of +1, one P atom nearby moves 1.9 Å, into the empty site, and then has 2 Ge at 2.54 Å.", "At a charge of −1 it or the atoms near it can rearrange, but the best such structure that was found misses being stable by 0.25 eV where it comes nearest: one P atom nearby moves 1.1 Å towards the site, and then has 1 Ge at 2.53 Å and 2 Sr at 2.95 to 2.99 Å.", "These energies put the crystal 47 meV per atom above its competing phases of other formulas, so it is taken as level with them, which narrows the chemical potentials' range or fixes them.", "These numbers aren't settled, and are only for information. With the Fermi level at the valence-band top, the formation energy came out at 1.58 eV at a charge of +3.", "With the Fermi level at the valence-band top, the formation energy is 3.49 eV at a charge of −2 and 4.35 eV at −3. By these runs those charges are never stable, and in a larger cell the defect may not keep them.", "The remaining notes are on the crystal's structure and ground state.", "In r²SCAN+rVV10, a gap as narrow as this crystal's is often half the real one, or less."], "on_the_method": {"known_error": "This sort of defect wasn't checked systematically, but donors' levels deeper than 0.1 eV were 0.4 eV from measured ones on average, and anion vacancies' 0.6 eV; formation energies were 0.5 eV off for Schottky and Frenkel pairs, nearly all in halides, and a like calculation of neutral oxygen vacancies was 0.8 eV off."}}, "run_times": {"this_property": ["Our DFT code, r²SCAN single point, 2 runs (10 atoms): 9 s (36 k-points) and 24 s (144 k-points) on 4 vCPUs (AMD EPYC).", "Our DFT code, r²SCAN single point with band energies (10 atoms, 84 k-points, bands at 142 k-points): 16 s on 16 vCPUs (AMD EPYC).", "Our DFT code, r²SCAN single point with band energies, 3 runs (10 atoms, 84 k-points): from 18 s to 19 s (both of those: bands at 30 k-points) on 4 vCPUs (AMD EPYC), summing to 55 s.", "Our DFT code, HSE06 single point with band energies (10 atoms, 48 k-points, bands at 4 k-points): 1.9 min on 16 vCPUs (Intel Xeon).", "Our DFT code, r²SCAN single point with band energies (10 atoms, 72 k-points, bands at 4 k-points): 12 s on 4 vCPUs (Intel Xeon).", "Our DFT code, r²SCAN DFPT Γ-point phonons, permittivity and Born charges with their ground state (10 atoms, 84 k-points, 360-point k-mesh for the density and further k-points of its own for the field's response): 4.4 min on 16 vCPUs (Intel Xeon).", "pydefect, finite-size charge corrections, 41 runs: 2 to 4 s each on 4 vCPUs, summing to 1.7 min.", "Its runs, timed or not, include those on the perfect crystal, and any on an element, but not those behind its hull of competing phases."]}}